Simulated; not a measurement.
{"formula": "CsIO3", "space_group": "Pmn2_1", "property": "orbital make-up of the electronic states", "method": {"name": "r²SCAN, with Löwdin's projections of the states", "program": "our DFT code", "known_error": "In our tests on 61 crystals, our DFT code and VASP agreed within 0.05 eV on a centre and 1 point on a share nine times in ten, but another choice of orbitals often changes a share by 10 to 60% of itself, and typically moves a centre by 0.1 eV, or by 0.3 for an early metal's d and 0.7 for a metal's p."}, "notes": ["Our DFT code projects the states on free atoms' orbitals, made orthogonal by Löwdin's method, and our own script averages over energy, so counts and shares are approximate.", "A shell's centre is the mean energy of the middle 80% of its filled states, over all its element's atoms, and its marks are the means around their 10% and 90% points. Its count includes its share of the bonds, so a formally empty shell has one too.", "What a shell has below the lowest energy that is counted, as in the 2s bands of N, O and F, is left out, so its count can be short.", "Energies are from the valence-band top, and states are counted down to −12 eV, or −17 for Cs 5p. A shell may have gaps between its marks, so its centre is a mean and needn't be a level. Weight in a distant band can pull a mark far out, and the centre too.", "The shares of the highest filled and the lowest empty state are means over any states that are degenerate with them. Those within 0.3 eV can differ, since a flatter band nearby can outweigh that state.", "The rest of the states lies in shells that aren't named, such as most elements' outer s, or in no orbital, as between the atoms. Most metals' empty p shells aren't projected on, so their neighbours' counts and shares take in part of that weight.", "The empty d shell of Cs isn't projected on, so the other atoms' shares take in part of that weight.", "These states are calculated without spin–orbit coupling, which would split Cs 5p and I 5p.", "The remaining notes are on the crystal's structure and ground state.", "The gap in r²SCAN is typically 20 to 30% too narrow, by our tests."], "structure": {"cell": {"a": 6.644, "b": 4.676, "c": 6.636}, "sites": [["Cs", "2a", 0, 0.0041, 0], ["I", "2a", 0, 0.522, 0.4829], ["O", "2a", 0, 0.9066, 0.5185], ["O", "4b", 0.2095, 0.4865, 0.3095]], "relaxed_in": "r²SCAN", "starting_structure": "a calculated one from the Materials Project"}, "values": {"filled_shells": {"Cs 5p": {"electrons_per_atom": 6.0, "centre_eV": -6.2, "lower_mark_eV": -6.5, "upper_mark_eV": -5.3}, "I 5p": {"electrons_per_atom": 2.3, "centre_eV": -4.85, "lower_mark_eV": -7.4, "upper_mark_eV": -2.6}, "O 2p": {"electrons_per_atom": 5.0, "centre_eV": -2.03, "lower_mark_eV": -5.4, "upper_mark_eV": -0.7}}, "shares_within_0.3_eV_of_the_valence_band_top_percent": {"O 2p": 74, "I 5p": 12, "the rest": 15}, "shares_within_0.3_eV_of_the_conduction_band_bottom_percent": {"I 5p": 56, "O 2p": 29, "the rest": 15}, "shares_of_the_highest_filled_state_percent": {"O 2p": 68, "I 5p": 16, "the rest": 16}, "shares_of_the_lowest_empty_state_percent": {"I 5p": 57, "O 2p": 28, "the rest": 15}}, "ground_state": {"method": "r²SCAN", "program": "our DFT code", "energy_above_hull_meV_per_atom": 0, "magnetic_order": "none"}, "notes_on_the_results": {"notes": ["The highest energy at which Cs 5p holds most of the states is −5.96 eV, and the next band begins 0.20 eV above that."]}, "run_times": {"this_property": ["Our DFT code, r²SCAN single point with density of states (10 atoms, 96 k-points, 972-point k-mesh for the density of states): 29 s on 16 vCPUs (AMD EPYC)."]}}